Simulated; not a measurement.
{"formula": "La2Cu4InGe3", "space_group": "P-4m2", "property": "plasma frequency and Fermi velocity", "method": {"name": "r²SCAN", "program": "The DFT code and BoltzTraP2 26.3.1", "known_error": "In our tests on 28 metals, its plasma frequencies missed the measured ones by 13% in the median and were mostly too high, most of all in the magnets Fe and FeSn, at 1.7 and 2.6 times the measured."}, "notes": ["BoltzTraP2 interpolated the bands from 276 irreducible k-points. The sums over the Fermi surface are at 300 K, without spin–orbit coupling. The plasma frequency is Drude's, unscreened. All electrons are taken to have one mean free path λ, which isn't calculated. Correlations that make electrons heavier are left out."], "values": {"plasma_frequency_eV": 4.51, "rms_fermi_velocity_1e5_m_per_s": 6.4, "resistivity_times_mean_free_path_1e-16_ohm_m2": 16.3, "lowest_plasma_frequency_eV": 3.39, "highest_plasma_frequency_eV": 4.98, "resistivity_times_mean_free_path_along_best_axis_1e-16_ohm_m2": 13.6, "resistivity_times_mean_free_path_along_worst_axis_1e-16_ohm_m2": 26.6}, "structure": {"cell": {"a": 4.258, "c": 10.384}, "sites": [["La", "2g", 0, 0.5, 0.2343], ["Cu", "1a", 0, 0, 0], ["Cu", "1b", 0.5, 0.5, 0], ["Cu", "2g", 0, 0.5, 0.6432], ["In", "1c", 0.5, 0.5, 0.5], ["Ge", "1d", 0, 0, 0.5], ["Ge", "2g", 0, 0.5, 0.8757]], "relaxed_in": "r²SCAN", "starting_structure": "a calculated one from the Alexandria database"}, "ground_state": {"method": "r²SCAN", "program": "dft", "energy_above_hull_meV_per_atom": 19, "magnetic_order": "none"}, "notes_on_the_results": {"notes": ["The plasma frequency is 4.98 eV in the ab plane and 3.39 along c, with a root mean square of 4.51. On their own k-mesh, these sums have 0.36 states per eV and atom at the Fermi level.", "The resistivity times λ is 13.6 × 10⁻¹⁶ Ω m² in the ab plane and 26.6 along c, with a harmonic mean of 16.3."]}, "run_times": {"this_property": ["r²SCAN single point with band energies (10 atoms, 256 k-points, bands at 50 k-points): 49 s on 4 vCPUs (Intel Xeon).", "r²SCAN single point with band energies, 4 runs (10 atoms, 256 k-points): from 19 s (bands at 126 k-points) to 51 s (bands at 320 k-points) on 16 vCPUs (Intel Xeon), summing to 2.4 min.", "BoltzTraP2, band interpolation and Boltzmann transport, 3 runs (10 atoms, 5 bands): from 5 s (50 irreducible k-points) to 5 s (276 irreducible k-points) on 4 vCPUs (Intel Xeon), summing to 15 s.", "Together these used 42 vCPU-minutes."]}}